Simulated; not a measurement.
{"formula": "La3Sc2Ga3O12", "space_group": "Ia-3d", "property": "refractive index and optical absorption", "method": {"name": "r²SCAN by independent particles, moved to HSE06's gap, without excitons, local fields, phonons or spin–orbit coupling", "program": "dft", "known_error": "In our tests on 54 crystals with direct gaps over 1.2 eV, it missed the refractive index measured below the gap by 3% on average, while Abbe numbers were about a quarter too high, and absorption near the edge was often only half the measured."}, "notes": ["r²SCAN misplaces the f levels of La, so the transitions from or to them are unreliable.", "The remaining notes are on the crystal's structure and ground state.", "The gap in r²SCAN is typically 20 to 30% too narrow, by our tests."], "values": {"refractive_index_at_long_wavelengths": 1.93, "electronic_permittivity": 3.74, "refractive_index_at_589_nm": 1.97, "abbe_number": 43, "onset_of_direct_absorption_at_1_per_μm_eV": 5.08, "onset_above_band_gap_eV": 0.06, "onset_of_direct_absorption_at_10_per_μm_eV": 6.68, "direct_absorption_at_589_nm_per_μm": 0, "efficiency_of_an_ideal_solar_cell_0.5_μm_thick_by_direct_absorption_percent": 0.0}, "structure": {"cell": {"a": 12.861}, "sites": [["La", "24c", 0.125, 0, 0.25], ["Sc", "16a", 0, 0, 0], ["Ga", "24d", 0.375, 0, 0.25], ["O", "96h", 0.0319, 0.0531, 0.6524]], "relaxed_in": "r²SCAN", "starting_structure": "a calculated one from the Materials Project"}, "ground_state": {"method": "r²SCAN", "program": "dft", "energy_above_hull_meV_per_atom": 0, "magnetic_order": "none"}, "notes_on_the_results": {"notes": ["Every transition is moved up by 1.07 eV, which makes the least direct gap 5.02 eV, as in HSE06. That is also its band gap.", "The transition across r²SCAN's least direct gap, at Γ, is allowed: its Kane energy 2|p|²/m is 1.90 eV, as a mean over polarisations. That is summed over the 4 transitions within about 0.03 eV of the lowest.", "Up to 12 eV, the mean ε₂, smoothed by 0.1 eV, has peaks of 5.1 at 8.0 eV and 5.3 at 11.1 eV.", "The onsets share the error of HSE06's gap. In our tests on crystals other than halides to which it gave 4 to 6 eV, HSE06 missed 14 measured band gaps by 0.4 eV on average, nearly always too narrow, and 28 edges of absorption by as much, either way."]}, "run_times": {"this_property": ["HSE06 single point (80 atoms, 2×2×2 k-mesh): 36 s on 32 vCPUs (Intel Xeon).", "r²SCAN single point with independent-particle optics (80 atoms, 3×3×3 k-mesh, 746 bands, k·p interpolation between the k-points): 2.1 min on 16 vCPUs (Intel Xeon).", "r²SCAN single point with independent-particle optics (80 atoms, 3×3×3 k-mesh, 1 k-point for the optics, 318 empty bands): 49 s on 16 vCPUs (AMD EPYC).", "Together these used 66 vCPU-minutes."]}}